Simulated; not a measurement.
{"formula": "Sc2CuGe2", "space_group": "P4/mbm", "property": "orbital make-up of the electronic states", "method": {"name": "r²SCAN, with Löwdin's projections of the states", "program": "our DFT code", "known_error": "In our tests on 61 crystals, our DFT code and VASP agreed within 0.05 eV on a centre and 1 point on a share nine times in ten, but another choice of orbitals often changes a share by 10 to 60% of itself, and typically moves a centre by 0.1 eV, or by 0.3 for an early metal's d and 0.7 for a metal's p."}, "notes": ["Our DFT code projects the states on free atoms' orbitals, made orthogonal by Löwdin's method, and our own script averages over energy, so counts and shares are approximate.", "A shell's centre is the mean energy of the middle 80% of its filled states, over all its element's atoms, and its marks are the means around their 10% and 90% points. Its count includes its share of the bonds, so a formally empty shell has one too.", "Energies are from the Fermi level, and states are counted down to −12 eV, or −17 for Sc 3d, Ge 4s and Ge 4p. A shell may have gaps between its marks, so its centre is a mean and needn't be a level. Weight in a distant band can pull a mark far out, and the centre too.", "Densities of states are of both spins, and are converged to about 5%, except beside narrow peaks and in dips. Those at the Fermi level are averaged over about 0.1 eV, so beside a steep edge they take in its tail.", "The rest of the states lies in shells that aren't named, such as most elements' outer s, or in no orbital, as between the atoms. Most metals' empty p shells aren't projected on, so their neighbours' counts and shares take in part of that weight.", "The d shell of Sc is wide enough to take in part of the neighbours' states, so its weight in the filled states and at the Fermi level can be too high."], "values": {"filled_shells": {"Sc 3d": {"electrons_per_atom": 1.9, "centre_eV": -1.91, "lower_mark_eV": -6.3, "upper_mark_eV": -0.3}, "Cu 3d": {"electrons_per_atom": 9.7, "centre_eV": -3.22, "lower_mark_eV": -4.0, "upper_mark_eV": -2.3}, "Ge 4s": {"electrons_per_atom": 1.4, "centre_eV": -9.03, "lower_mark_eV": -11.0, "upper_mark_eV": -4.6}, "Ge 4p": {"electrons_per_atom": 3.2, "centre_eV": -3.16, "lower_mark_eV": -6.3, "upper_mark_eV": -1.0}}, "states_at_the_fermi_level_per_eV_per_atom": 0.49, "mean_states_per_eV_per_atom_in_ranges_from_the_fermi_level": {"−1.5 to 0 eV": 0.5, "−0.3 to 0 eV": 0.48, "0 to 0.3 eV": 0.43, "0 to 1.5 eV": 0.42}, "shares_at_the_fermi_level_percent": {"Sc 3d": 64, "Ge 4p": 18, "Cu 3d": 6, "Ge 4s": 1, "the rest": 11}, "states_at_the_fermi_level_per_eV_per_atom_of_its_element": {"Sc 3d": 0.78, "Cu 3d": 0.15, "Ge 4s": 0.015, "Ge 4p": 0.22}}, "structure": {"cell": {"a": 6.543, "c": 4.086}, "sites": [["Sc", "4g", 0.1722, 0.6722, 0], ["Cu", "2b", 0, 0, 0.5], ["Ge", "4h", 0.3649, 0.8649, 0.5]], "relaxed_in": "r²SCAN", "starting_structure": "a calculated one from the Alexandria database"}, "ground_state": {"method": "r²SCAN", "program": "our DFT code", "energy_above_hull_meV_per_atom": 93, "magnetic_order": "none"}, "notes_on_the_results": {"notes": ["Within 1.5 eV of the Fermi level the density of states, per eV and atom and averaged over about 0.1 eV, is highest (0.91) at the upper end of that range. Within 1.5 eV of the Fermi level it is lowest (0.23) at +0.45 eV."]}, "run_times": {"this_property": ["Our DFT code, r²SCAN single point with density of states (10 atoms, 324 k-points, 1,600-point k-mesh for the density of states): 23 s on 16 vCPUs (Intel Xeon)."]}}